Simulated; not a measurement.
{"formula": "UH8C14O6", "space_group": "C2/m", "property": "surface energy and band edges", "of": {"face": "(1 1 1)", "termination": "O, with H at 0.47 Å beneath it as cut"}, "method": {"name": "r²SCAN+rVV10 on a slab, with HSE06 for the band edges that are marked so", "program": "dft", "known_error": "In our tests on ten faces, ionisation energies were on average 0.4 eV off in HSE06 and 0.8 in r²SCAN, and up to 1.1 and 1.7 too low (MgO), and seven faces' affinities 0.3 and 0.4 eV off on average, and up to 0.9 and 1.2; the surface energy is untested."}, "notes": ["The band edges are the crystal's own, and leave out the face's states in the gap.", "Layers, chains or molecules can stay where the learned potential left them, with forces under the limit, so the outer atoms' moves are unsure.", "The cut isn't flat, but goes round some atoms.", "The cut breaks 2.3 U–O (2.30 Å) bonds per nm², for the two new faces together.", "The slab is bare and stoichiometric. A learned potential (PET-OMat) chose its cut and starting positions, from which r²SCAN+rVV10 relaxed it, with its middle held. A reconstruction may have been missed.", "The remaining notes are on the crystal's structure and ground state.", "The gap in r²SCAN+rVV10 is typically 20 to 30% too narrow, by our tests.", "With spin–orbit coupling a gap in r²SCAN+rVV10 is usually too narrow, so it needn't be nearer the real one than the gap without."], "structure": {"cell": {"a": 8.88, "b": 14.51, "c": 5.223, "beta": 106.78}, "sites": [["U", "2a", 0, 0, 0], ["H", "8j", 0.1308, 0.2664, 0.2139], ["H", "8j", 0.1335, 0.4342, 0.2147], ["C", "4h", 0, 0.1537, 0.5], ["C", "4h", 0, 0.255, 0.5], ["C", "4h", 0, 0.4491, 0.5], ["C", "8j", 0.0733, 0.3039, 0.3386], ["C", "8j", 0.0741, 0.3991, 0.3404], ["O", "4i", 0.202, 0, 0.0113], ["O", "8j", 0.0475, 0.1115, 0.3253]], "relaxed_in": "r²SCAN+rVV10", "starting_structure": "a measured one from the Crystallography Open Database", "slab": {"atoms": 145, "thickness_A": 18.6, "surface_cell": {"a": 8.51, "b": 10.63, "gamma": 73.1}}}, "values": {"surface_energy_J_per_m2": 0.36, "ionisation_energy_eV": 6.61, "electron_affinity_eV": 4.95, "ionisation_energy_hse06_eV": 6.95, "electron_affinity_hse06_eV": 4.21, "gap_at_face_eV": 1.46, "filled_surface_states_above_valence_top_eV": 0.2, "tensile_surface_stress_averaged_over_directions_N_per_m": 0.0, "outer_atoms_move_out_from_slab_middle_A": {"O": -0.4}}, "ground_state": {"method": "r²SCAN+rVV10", "program": "dft", "energy_above_hull_meV_per_atom": 191, "magnetic_order": "none"}, "notes_on_the_results": {"notes": ["The band edges in HSE06 rest on its gap for the crystal, of 2.74 eV. Spin–orbit coupling, which is left out, may narrow this gap, as it does those of UO₃'s forms by 0.4 to 1.0 eV (Wei et al., 2025). Without it, HSE06's gaps for four of those are 0.3 to 1.3 eV wider than the measured ones.", "The values leave out spin–orbit coupling, which takes the crystal's gap from 1.66 to 1.50 eV, and can move both band edges."]}, "run_times": {"this_property": ["The learned potential PET-OMat, first guess at the structure, which DFT may not use (29 atoms): 22 s on 4 vCPUs (AMD EPYC).", "The learned potential PET-OMat, screening and relaxations of candidate slabs, 4 runs: from 3.9 min (at most 128 atoms, 1 face) to 20 min (at most 128 atoms, 13 faces) on 16 vCPUs (AMD EPYC), summing to 39 min.", "r²SCAN+rVV10 relaxation in a fixed cell, 6 runs (cell with vacuum): from 60 s (87 atoms, 8 k-points, 6 steps) to 2.4 min (145 atoms, 4 k-points, 14 steps) on 16 vCPUs (AMD EPYC), summing to 9.3 min.", "r²SCAN+rVV10 single point, 12 runs: from 7 s (29 atoms, 48 k-points) to 51 s (145 atoms, 8 k-points, cell with vacuum) on 16 vCPUs (AMD EPYC), summing to 5.1 min.", "r²SCAN+rVV10 single point with band energies, 4 runs: from 8 s (29 atoms, 36 k-points, bands at 1 k-point) to 88 s (145 atoms, 8 k-points, bands at 18 k-points, cell with vacuum) on 16 vCPUs (AMD EPYC), summing to 4.0 min.", "r²SCAN+rVV10 single point with band energies (29 atoms, 24 k-points, bands at 1 k-point): 14 s on 4 vCPUs (AMD EPYC).", "HSE06 single point with band energies (29 atoms, 36 k-points, bands at 3 k-points): 2.3 min on 16 vCPUs (AMD EPYC).", "HSE06 single point, 3 runs (87 atoms, cell with vacuum): from 10 min (3 k-points) to 61 min (4 k-points) on 16 vCPUs (AMD EPYC), summing to 1.9 h.", "Together these used 46 vCPU-hours.", "These runs were for 3 cuts of its faces together."]}}